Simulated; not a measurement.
{"formula": "RbSb", "space_group": "P2_12_12_1", "property": "the band gap in LAK, TASK, mTASK or HLE17, semilocal stand-ins for a hybrid", "method": {"name": "a meta-GGA made for gaps, starting from the crystal as relaxed in r²SCAN+rVV10", "program": "VASP 6.6.1", "settings": {"functional": "LAK"}, "run_in": "LAK", "in_general": "Each meta-GGA is self-consistent on the ground state's structure and magnetic order, without spin–orbit coupling. Against measured gaps, our mean signed errors for s–p semiconductors and for insulators over 4.5 eV were: TASK +0.1 and −0.5 eV, mTASK +0.4 and +0.5, LAK −0.2 and −2.4, HLE17 −0.3 and −1.7, and r²SCAN −0.6 and −2.5. All were low for oxides with empty d shells, and TASK averaged −0.7 in oxides and fluorides. VASP gives the levels, and our own scripts find the band edges. Any check in GPAW calls Libxc through a wrapper of our own for LAK and HLE17, and makes some of its PAW files afresh."}, "structure": {"cell": {"a": 7.188, "b": 7.288, "c": 12.781}, "sites": [["Rb", "4a", 0.0909, 0.101, 0.4177], ["Rb", "4a", 0.1756, 0.3388, 0.7844], ["Sb", "4a", 0.0891, 0.554, 0.533], ["Sb", "4a", 0.177, 0.1694, 0.1214]], "relaxed_in": "r²SCAN+rVV10", "starting_structure": "a measured one from the Crystallography Open Database"}, "values": {"band_gap_in_LAK_in_eV": 0.91, "excess_of_the_least_direct_gap_over_the_band_gap_in_LAK_in_eV": 0}, "notes_on_the_results": {"notes": ["Band gap in LAK, by VASP, on the structure that r²SCAN+rVV10 gave: 0.91 eV, direct, at Γ.", "Band gap in r²SCAN+rVV10 itself, by our DFT code in the ground state: 0.84 eV, direct, at Γ."]}, "run_times": {"this_calculation": ["VASP, LAK ground state and band-edge search (16 atoms, 36 k-points): 8.0 min on 16 vCPUs (AMD EPYC)."]}}